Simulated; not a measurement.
{"film": "amorphous In–Ga oxide (In:Ga = 1:5)", "defect": "one H in an oxygen vacancy", "method": "Plane-wave PAW DFT in VASP 6.6.1, with the potentials In_d, Ga_d_GW, Zn, O and H, at 450 eV, in a periodic amorphous cell of about 72 metal atoms, made self-consistent at the one k-point (¼, ¼, ¼). Each run begins with a rough one in PBEsol, which in a charged cell gives a BRMIX warning, as it starts from neutral atoms. Every run is a single point at a structure that r²SCAN relaxed in our DFT code, in a cell that a learned potential had quenched. A defect's structure is a minimum from a search about one site. It needn't be the lowest there, nor its charge the stable one. The cell has one defect for about 100 O, and a uniform background cancels any charge. Its O are matched to the perfect film's by the least movement, which also names any vacant site, and a distance from the defect is from the nearest of that site and its H. r²SCAN and LAK are meta-GGAs, and HSE06 is a screened hybrid. A shift is a core electron's binding energy, as XPS sees it, less its element's mean in the perfect cell. An initial-state shift has no hole, and is that of the depth of r²SCAN's 1s level, for the metals too. A shift with the hole comes from the cost in total energy of taking an electron from one atom's O 1s, In 3d, Ga 2p or Zn 2p shell and out of the cell, while the valence electrons relax, without spin, and the atoms and the other core electrons are held. That cost less the 1s level's depth is set against its mean over eight O, or two atoms of that metal, drawn at random from the perfect cell, and the difference is added to the initial-state shift. A defect's cell is aligned with the perfect one on the levels of the half of the atoms that lie furthest from the defect. The atoms described are any hydroxyl's O, the nearest metal to any H on metal and, where electrons are trapped, the nearby metal or pair of metals whose spheres gain most s electrons in r²SCAN. Beside an H, those must also match the metals that hold the electrons in our DFT code. If that leaves no O or no metal, the most changed one is added, which is that within 4 Å whose 1s level the defect moves most, up or down. In, Ga and Zn count as bonded to O within 2.65, 2.35 and 2.5 Å, and to H within 2.45, 2.2 and 2.25, and H to O within 1.3.", "film's_making": "The film is modelled by 8 cubic, periodic and stoichiometric cells of 180 atoms, with no surface and no hydrogen of their own. A learned potential cooled each from a melt, at 10 K/ps from 1,900 to 700 K, at no pressure. r²SCAN relaxed the cells to zero pressure, though a cube keeps a shear stress of about 1 GPa, and aged them: it put a vacancy (neutral, and +2) or a proton at each O, or a hydride beside each metal atom, relaxed, undid that and relaxed again, and kept any form that was over 0.04 eV lower with no O–O or metal–metal bond. A wider search can still find lower ones. A sputtered or ALD film isn't made so, and its structure may differ.", "known_errors": "An initial-state shift can have the wrong sign beside a defect: in our first 450 or so defects, r²SCAN's hole added 0.4 to 1.0 eV at a hydroxyl, and took 0.3 to 1.0 eV from a metal with trapped electrons, 0.2 ± 0.1 from a hydride's metal and 0.1 ± 0.2 from an O beside a vacancy. Beside a charged defect that was alone, with no free carriers, the shifts would be roughly 0.2 eV higher for each positive charge and lower for each negative one, which can be 100% of them, and that isn't added. The few drawn atoms leave the zero of the shifts with a hole unsure by about 0.04 eV, or 8% of a shift of 0.5 eV. In five defects' cells, a cutoff of 600 eV or four k-points moved r²SCAN's shifts by at most 0.01 eV, or 2% of their mean size. Between gases, such shifts were within about 5% of those of PySCF with all electrons, though each metal had only two or three gases. No larger cell was tried, and no second code has repeated a film.", "lab_check": "Against hydroxyls' measured O 1s shifts in eight crystalline hydroxides and oxyhydroxides, r²SCAN's were 14% (0.16 eV) off on average, mostly too small, which passes our bar of 25%. LAK's and HSE06's were 12% off. In amorphous InGaZnO₄, ZnGa₂O₄ and ZnAl₂O₄, seven separations of O 1s from a metal's line, less the same in that metal's own oxide, were 92% (0.23 eV) off in r²SCAN, which misses that bar, though the sources themselves scatter by 0.1 to 0.3 eV. The shifts of metal–metal bonds in GaSe and InSe had the right sign and were 33% too small, but are too few for a test. No shift at a vacancy or a hydride was checked.", "series": "XPS shifts: single H atoms in oxygen vacancies in amorphous In–Ga oxide (In:Ga = 1:5)", "cell": {"name": "cell 2, site 177", "atoms_with_no_defect": "In12 Ga60 O108", "side_Å": 12.98, "film's_density_g/cm³": 5.5}, "charge": "−1", "hydrogen_is": "H on metal", "metals_about_the_vacant_site_in_the_perfect_film": "InGa2", "atoms_within_4_Å_of_the_defect_or_described_below,_by_their_numbers_in_this_cell,_xyz_in_Å": "the vacant site: 0.37 0.30 0.40; H 179: 0.00 0.00 0.00; Ga 65: -1.52 0.25 0.34; In 4: 0.94 1.91 1.45; Ga 27: 2.34 -1.09 0.81; O 142: -1.49 1.96 1.37; O 136: -2.35 -1.39 -0.26; O 130: 3.06 0.20 -0.37; O 116: -1.64 -0.74 2.19; O 171: 2.63 0.30 2.18; O 99: 1.12 -2.04 1.93; O 114: -2.51 1.42 -0.80; O 80: 2.03 -2.23 -0.72; O 89: 0.64 2.28 -2.16; O 103: 0.12 1.36 3.45; Ga 49: -0.40 -1.87 2.89; Ga 13: -1.68 -2.76 -1.30; Ga 39: 2.06 3.06 -1.20; Ga 59: 0.95 1.01 -3.39; O 139: -0.47 -3.66 -0.15; Ga 46: -1.52 2.18 3.22; O 104: -0.60 0.14 -3.88; O 173: 2.00 -0.49 -3.40", "about_this_form": ["Its H is bonded as at charge +1, and metals nearby trap the two further electrons. Except in Ga-rich films with no In, such forms nearly always lie over their site's form at +1 in HSE06, even with the Fermi level at the conduction edge."], "atoms": [{"line": "O 1s of atom 130", "is": "the most changed O within 4 Å", "neighbours_(and_how_many_O_each_metal_has)": "Ga at 1.89 Å (5 O), In at 2.11 Å (6 O), In at 2.14 Å (5 O)", "from_the_defect_Å": 2.81, "in_the_perfect_film": "Ga at 1.93 Å (4 O), Ga at 2.17 Å (6 O), In at 2.21 Å (6 O), In at 2.22 Å (5 O)", "moved_from_there_Å": 0.35, "initial-state_shift_in_r²SCAN_eV": -0.42, "of_which_the_change_from_the_perfect_film_eV": -0.79, "shift_with_the_hole_eV": {"r²SCAN": -0.8, "LAK": -0.82, "HSE06": -0.81}}, {"line": "Ga 2p of atom 65", "is": "the nearest metal to an H on metal", "neighbours": "O at 1.91, 1.93, 2.00 and 2.10 Å; H at 1.57 Å; nearest metal Ga at 3.09 Å", "from_the_defect_Å": 1.57, "in_the_perfect_film": "O at 1.84, 1.90, 1.92, 2.02 and 2.05 Å; nearest metal Ga at 3.07 Å", "moved_from_there_Å": 0.15, "initial-state_shift_in_r²SCAN_eV": 0.03, "of_which_the_change_from_the_perfect_film_eV": 0.01, "shift_with_the_hole_eV": {"r²SCAN": -0.14, "LAK": -0.16, "HSE06": -0.18}}, {"line": "In 3d of atom 4", "is": "a metal with a share of the trapped electrons", "neighbours": "O at 2.23, 2.43, 2.44 and 2.44 Å; nearest metal Ga at 3.04 Å", "from_the_defect_Å": 2.01, "in_the_perfect_film": "O at 2.10, 2.10, 2.15, 2.24, 2.25 and 2.32 Å; nearest metal Ga at 2.92 Å", "moved_from_there_Å": 0.33, "s_electrons_gained_in_r²SCAN": 0.35, "initial-state_shift_in_r²SCAN_eV": 0.06, "of_which_the_change_from_the_perfect_film_eV": -0.02, "shift_with_the_hole_eV": {"r²SCAN": -0.62, "LAK": -0.58, "HSE06": -0.7}}], "other_atoms_within_4_Å": {"columns": "the atom (and its neighbours), its distance from the defect in Å, its initial-state shift in r²SCAN, and the change in that from the perfect film, in eV", "rows": ["Ga 27 (5 O, was 6 O) 2.45 -0.25 -0.11", "O 142 (InGa3) 2.67 -0.12 -0.13", "O 136 (Ga3) 2.74 0.09 -0.12", "O 116 (Ga3) 2.83 0.33 -0.09", "O 171 (In2Ga2) 2.88 -0.04 -0.38", "O 99 (Ga3) 2.89 -0.03 0.21", "O 114 (Ga3) 2.99 -0.32 -0.06", "O 80 (InGa2) 3.10 -0.29 -0.30", "O 89 (InGa2) 3.21 0.54 -0.06", "O 103 (InGa2) 3.23 -0.21 -0.24", "Ga 49 (4 O) 3.39 0.16 0.08", "Ga 13 (4 O) 3.48 0.14 0.05", "Ga 39 (4 O) 3.62 0.14 -0.07", "Ga 59 (4 O) 3.67 -0.21 0.03", "O 139 (Ga3) 3.70 0.75 0.09", "Ga 46 (4 O) 3.88 0.11 -0.12", "O 104 (InGa2) 3.93 -0.10 -0.01", "O 173 (In3Ga) 3.97 -0.06 0.04"]}, "initial-state_shifts_in_r²SCAN_of_the_cell's_107_O": {"mean_change_from_the_perfect_film_of_the_13_within_4_Å_eV": -0.14, "greatest_eV": {"here": 1.14, "at_the_same_sites_in_the_perfect_film": 1.13}, "number_over_+0.8_eV": {"here": 3, "at_the_same_sites_in_the_perfect_film": 2}}, "rough_addition_to_the_shifts_beside_the_defect_if_it_were_alone,_with_no_background_or_free_carriers,_as_a_point_charge_in_the_film's_calculated_static_permittivity_eV": -0.22, "mean_seconds_for_one_hole_on_16_vCPUs,_with_the_last_two_starting_from_r²SCAN's_orbitals": {"the start in PBEsol": 217, "r²SCAN": 330, "LAK": 408, "HSE06": 2607}, "run_times": ["r²SCAN ground state, with core levels and field gradients, in VASP, 2 runs (180 atoms): 571 to 622 s each on 16 vCPUs (Intel Xeon).", "single points with a core hole in r²SCAN, then LAK, then HSE06, in VASP, 3 runs (180 atoms): 3,137 to 3,950 s each on 16 vCPUs (AMD EPYC, Intel Xeon).", "LAK ground state, with core levels and field gradients, in VASP (180 atoms): 847 s on 16 vCPUs (Intel Xeon).", "HSE06 ground state, with core levels and field gradients, in VASP (180 atoms): 3,270 s on 16 vCPUs (AMD EPYC)."]}